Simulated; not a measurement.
{"formula": "C4H16Fe3N4Se4", "space_group": "C2/c", "property": "magnetic ordering temperature, exchange couplings and magnons", "method": {"name": "r²SCAN linear response, with a classical Monte Carlo", "program": "The DFT code and UppASD 6.0.2", "known_error": "On insulators it came within a fifth of the measured ordering temperature for 10 of 16 in our first test, but within a quarter for only 3 of 11 in a second, where it gave 0.5 to 5 times the measured one."}, "notes": ["The spins are turned slightly, with all the electrons free to relax, and the energy is mapped on E = −Σ J e·e over pairs of unit vectors, so a positive J favours parallel spins.", "The magnons are from linear spin-wave theory without anisotropy.", "The response is on a k-mesh of 30 points, with 1252 empty bands and a smearing of 0.05 eV.", "The Curie–Weiss temperature is much rougher than an ordering temperature, and can have the wrong sign where couplings compete.", "A coupling's neighbours are the number of such pairs that an atom of its first site has, on average.", "With the same couplings, quantum spins S would have mean-field and Curie–Weiss temperatures (S + 1)/S times as large as these classical ones.", "For Cr, Mn, Fe and Ni, r²SCAN's couplings are about 1.1 to 1.7 times too strong (judging by Alaei et al., arXiv:2504.15764). Classical spins order too low, which partly hides that in the temperature.", "An element's sites are numbered as they come in the structure.", "The remaining notes are on the crystal's structure and ground state.", "Without a U, the gap in r²SCAN+rVV10 of a compound with moments on an open d shell can be several times too narrow.", "r²SCAN+rVV10 can choose the wrong magnetic order, or give one to a crystal that really has none."], "caution": "Some of these results are doubtful; see the notes after them.", "values": {"neel_temperature_K": null, "mean_field_temperature_K": 1450, "curie_weiss_temperature_K": -1400, "model_keeps_the_order": true, "magnon_bandwidth_meV": 188, "fastest_magnon_speed_km_per_s": 37, "slowest_magnon_speed_km_per_s": 7.6, "mean_spins_with_what_they_induce_μB": {"Fe1": 3.89, "Fe2": 4.17}, "chief_couplings": [{"pair": "Fe2–Fe2", "distance_Å": 2.88, "neighbours": 1, "spins": "opposed", "J_meV": -213.1}, {"pair": "Fe2–Fe2", "distance_Å": 2.96, "neighbours": 1, "spins": "opposed", "J_meV": -169.4}, {"pair": "Fe2–Fe2", "distance_Å": 5.83, "neighbours": 2, "spins": "parallel", "J_meV": -5.1}, {"pair": "Fe1–Fe2", "distance_Å": 4.16, "neighbours": 2, "spins": "parallel", "J_meV": -20.8}, {"pair": "Fe1–Fe2", "distance_Å": 4.6, "neighbours": 2, "spins": "opposed", "J_meV": -45.1}]}, "structure": {"cell": {"a": 16.999, "b": 7.831, "c": 11.657, "beta": 121.47}, "sites": [["N", "8f", 0.1478, 0.0543, 0.953], ["N", "8f", 0.2428, 0.1332, 0.8235], ["H", "8f", 0.0677, 0.0751, 0.7437], ["H", "8f", 0.0812, 0.1386, 0.3024], ["H", "8f", 0.0933, 0.1032, 0.9567], ["H", "8f", 0.1748, 0.0864, 0.2014], ["H", "8f", 0.1734, 0.043, 0.5208], ["H", "8f", 0.2018, 0.2091, 0.7427], ["H", "8f", 0.1951, 0.378, 0.1694], ["H", "8f", 0.2485, 0.1231, 0.3769], ["Fe", "4c", 0.25, 0.25, 0], ["Fe", "8f", 0.0016, 0.4863, 0.6242], ["C", "8f", 0.116, 0.016, 0.3182], ["C", "8f", 0.1981, 0.035, 0.3014], ["Se", "8f", 0.0128, 0.2633, 0.498], ["Se", "8f", 0.1288, 0.4825, 0.8473]], "relaxed_in": "r²SCAN+rVV10", "starting_structure": "a measured one from the Crystallography Open Database"}, "ground_state": {"method": "r²SCAN+rVV10", "program": "dft", "energy_above_hull_meV_per_atom": 52, "magnetic_order": "antiferromagnetic"}, "notes_on_the_results": {"notes": ["In this calculation it is an insulator.", "All of one atom's couplings add up to: Fe1 +56.0, Fe2 +398 meV. In such a sum each counts as positive where it favours this order. The model fades them out between 7 and 14 Å, and each sum is of the faded ones, though the chief couplings are given whole. In the model, parallel spins lie 318 meV per spin above this order, with the structure held.", "In the model this order is stable against every small turn, so no spiral, canting or other order lies lower.", "In a classical Monte Carlo (UppASD) it orders at 259 K, against 1450 K in mean field. Many other orders have almost the same energy, and the order in which the simulated sample began may only be frozen in, so the Monte Carlo's figure is an upper bound."]}, "run_times": {"this_property": ["r²SCAN single point (124 atoms, 18 k-points, spin-polarised, light settings): 53 s on 16 vCPUs (AMD EPYC).", "r²SCAN single point with exchange couplings (124 atoms, 30 k-points, spin-polarised): 1.7 h on 32 vCPUs (Intel Xeon).", "UppASD, classical Heisenberg Monte Carlo temperature scan with the model's ground state and spin waves (12 spins and 564 couplings per cell, supercells of some thousands of spins): 28 s on 16 vCPUs (AMD EPYC).", "Together these used 54 vCPU-hours."]}}